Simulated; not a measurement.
{"formula": "BiCuOS", "space_group": "C222_1", "property": "relaxed structure and formation energy", "method": {"name": "r²SCAN", "program": "dft", "known_error": "On compounds other than oxides and halides in our tests, it missed measured formation enthalpies by 0.06 eV per atom and volumes by 1.6% on average. Its competing phases and elements may have used any of our builds. Put on one zero, their energies agreed within 0.13 meV per atom in nine of ten, but about one magnetic run in fifty ended in another state."}, "notes": ["The values with spin–orbit coupling rest on a further run, with no atom moved. All the others leave it out. In our tests on four compounds of Pb, formation energies lay 0.12 eV per atom below measured enthalpies on average without the coupling, and 0.03 below with it.", "The hull is built from a list of measured and predicted phases of these elements, in the same method. Most of those were relaxed by a learned potential and then loosely by DFT, which in a few left the potential's cell as it was.", "In our tests the cohesive energies of 22 transition metals missed by 0.4 eV per atom on average, and a compound carries its elements' errors in proportion.", "Without spin–orbit coupling, which lowers free atoms of Tl, Pb, Bi and Po, the cohesive energy is too high.", "A label such as Cu1 counts that element's sites, in the structure's order.", "r²SCAN puts Cu's and Ag's filled d levels too high, so such a compound's gap is typically 0.6 to 1.1 eV too narrow, and can close.", "With spin–orbit coupling a gap in r²SCAN is usually too narrow, so it needn't be nearer the real one than the gap without."], "values": {"formation_energy_eV_per_atom": -0.677, "energy_above_hull_meV_per_atom": 86, "cohesive_energy_eV_per_atom": 3.67, "band_gap_eV": 1.13, "gap_is_direct": false, "least_direct_gap_eV": 1.24, "density_g_per_cm3": 6.94, "volume_Å3_per_atom": 19.19, "magnetic_order": "none", "formation_energy_with_spin_orbit_eV_per_atom": -0.564, "band_gap_with_spin_orbit_eV": 0.89, "least_direct_gap_with_spin_orbit_eV": 1.0, "dimensions_of_bonding": 3, "is_polar": false, "nearest_neighbours_Å": {"Cu–S": 2.13, "Bi–O": 2.31}, "neighbours": {"Bi": "4 O at 2.31 to 2.35 Å, 1 Cu at 2.95 Å and 4 S at 3.09 to 3.32 Å", "Cu1": "2 S at 2.13 Å (176° apart) and 2 Cu at 2.59 Å", "Cu2": "2 S at 2.17 Å (148° apart), 2 Cu at 2.59 Å and 2 Bi at 2.95 Å", "O1": "4 Bi (2 at 2.31 and 2 at 2.35 Å)", "O2": "4 Bi (2 at 2.32 and 2 at 2.34 Å)", "S": "2 Cu at 2.13 and 2.17 Å (74° apart) and 4 Bi at 3.09 to 3.32 Å"}, "shortest_distances_of_other_pairs_Å": {"Bi–Bi": 3.74}, "lowest_mixture_of_other_formulas": [{"formula": "Bi2O2S", "space_group": "Pnnm", "share_of_atoms": 0.625, "formation_energy_eV_per_atom": -1.044, "structure_is_from": "the Materials Project"}, {"formula": "Cu3S2", "space_group": "P-42_1m", "share_of_atoms": 0.312, "formation_energy_eV_per_atom": -0.267, "structure_is_by_analogy": true}, {"formula": "Cu", "share_of_atoms": 0.062}], "energy_above_that_mixture_meV_per_atom": 59}, "measured": ["Measured on BiCuSO (tetragonal ZrCuSiAs type, P4/nmm): band gap 1.1 eV (powder, 300 K, UV-Vis diffuse reflectance).", "Measured on BiCuOS (P4/nmm): band gap 1.07 eV (powder, infrared diffuse reflectance).", "Measured on BiCuSO (P4/nmm): band gap 1.07 eV (approximate).", "Measured on BiCuSO (P4/nmm): optical gap 1.1 eV (powder, 298 K, approximate, optical absorption spectroscopy)."], "structure": {"cell": {"a": 5.57, "b": 19.814, "c": 5.564}, "sites": [["Bi", "8c", 0.2442, 0.1871, 0.4975], ["Cu", "4a", 0.2203, 0, 0], ["Cu", "4b", 0, 0.4225, 0.25], ["O", "4b", 0, 0.2505, 0.25], ["O", "4b", 0, 0.7499, 0.25], ["S", "8c", 0.2323, 0.1072, 0.0135]], "relaxed_in": "r²SCAN", "before_relaxation": {"source": "a calculated one from the Open Quantum Materials Database", "space_group": "P2_1", "cell": {"a": 5.586, "b": 5.592, "c": 10.31, "beta": 104.9}, "sites": [["Bi", "2a", 0.0507, 0, 0.1275], ["Bi", "2a", 0.4383, 0.0026, 0.873], ["Cu", "2a", 0.2112, 0.4647, 0.4977], ["Cu", "2a", 0.4361, 0.226, 0.3478], ["O", "2a", 0.2503, 0.2441, 0.0011], ["O", "2a", 0.2516, 0.7423, 0.0003], ["S", "2a", 0.1353, 0.4856, 0.2841], ["S", "2a", 0.3276, 0.4626, 0.712]]}}, "notes_on_the_results": {"notes": ["DFT reaches this structure both by itself and after a learned potential has taken the relaxation's first steps. No distortion of lower symmetry was looked for, except any that an order of spins or orbitals brings, so the crystal may be unstable against one.", "The crystal's relaxation began in space group P2_1 with 16 atoms in the primitive cell, and ended within 0.03 Å of the higher symmetry of space group C222_1.", "Through its 4 O and 4 S, Bi shares faces with 4 Bi, edges with 4 Bi, and corners with 4 Bi. That count leaves out Cu.", "The formation energy is relative to rhombohedral Bi, fcc Cu, O₂ molecules and orthorhombic S₈.", "The crystal lies 86 meV per atom above another structure of this formula, one from OQMD in space group P4/nmm. That structure has a formation energy of −0.763 eV per atom and 16.0 Å³ per atom, and is listed with 8 atoms in its primitive cell. On its own mesh of k-points, that structure's gap is 0.8 eV in r²SCAN (a full calculation, which looks between those k-points, may find it up to 1 eV narrower, or closed).", "No moments survive from a start with parallel spins.", "The band gap is indirect, from a point near k = (0.48, 0.07, 0.47) to a point near k = (0, 0.76, 0). The least direct gap lies at a point near k = (0, 0.51, 0). Here k is in the reciprocal axes of the conventional cell."]}, "run_times": {"relaxation_and_ground_state": ["The learned potential PET-MAD, first guess at the structure, which DFT may not use (16 atoms): 14 s on 4 vCPUs (AMD EPYC).", "r²SCAN single point, 3 runs (16 atoms): from 11 s (24 k-points) to 25 s (36 k-points, spin-polarised) on 4 vCPUs (AMD EPYC), summing to 61 s.", "r²SCAN relaxation, 3 runs (16 atoms): from 13 s (36 k-points, 7 steps) to 17 s (140 k-points, 2 steps) on 16 vCPUs (AMD EPYC), summing to 44 s.", "r²SCAN relaxation (16 atoms, 24 k-points, 6 steps): 24 s on 4 vCPUs (AMD EPYC).", "r²SCAN single point with band energies, 4 runs (16 atoms, 36 k-points): from 14 s (bands at 37 k-points) to 21 s (bands at 64 k-points) on 16 vCPUs (AMD EPYC), summing to 70 s.", "r²SCAN+SOC single point with band energies, 2 runs (16 atoms, 24 k-points): 22 s (with a search for the band edges over many further k-points) and 24 s (bands at 15 k-points) on 16 vCPUs (AMD EPYC).", "Together these used 49 vCPU-minutes."]}}